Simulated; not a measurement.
{"material": "ZrNi on Si(110)", "family": "metallic compounds on silicon and germanium", "design": {"semiconductor": "Si", "face": "(110)", "contact": "ZrNi"}, "name": "ZrNi on Si(110)", "semiconductor": "Si", "semiconductor_face": "(110)", "contact": "ZrNi", "contact_structure": "relaxed from COD 2310219", "contact_space_group": "Cmcm", "spin": "none, so any magnetic order is left out", "terminating_element": null, "segregated_element": null, "method": "Periodic cells of alternating semiconductor and contact, each with two interfaces and its own orientation of the contact, which takes the strain. The learned potential PET-MAD chose each cell's endings and arrangement. Our DFT code then relaxed all but the semiconductor's middle in r²SCAN (PAW, 480 eV). A barrier joins r²SCAN's Fermi level to the bulk's HSE06 band edges through the electrostatic potential in that middle, with spin–orbit coupling in the valence edge. It and the interface energy are means of the cell's two interfaces. The interface energy is against the bulk semiconductor and the strained contact, whose strain energy is the learned potential's, at the chemical potentials given, which are in the middle of any range that is left free, and against the pure element for any added atoms. That with no reservoir has each cell at the potentials that favour it least, of those that the two crystals allow. A relaxation has settled once its forces are under 0.12 eV/Å and the next step promises under 0.03 eV, or once they are under 0.35 eV/Å and two steps have gained under 0.03 eV.", "check_against_measurements": {"summary": "This method failed its comparison with measurements on such contacts. Against published barriers of 12 compound contacts on Si and Ge, half of them sputtered nitrides and most with one reading, it was 0.30 eV off (root mean square). The difference between two contacts was 0.36 eV off, which is worse than the 0.26 eV of predicting none, and had the right sign in only 7 of 18 pairs that differ by 0.2 eV or more. Three of the nitrides, including the worst miss, had an amorphous layer at the interface, which the calculation lacks, but it fails without them too. SiGe and interface energies are unchecked. So these values are this method's, and aren't known to be a real contact's.", "properties": {}}, "notes": ["every interface is clean and at 0 K; the search lets the outer 3 to 4 Å of each crystal mix, which for a reactive metal can take up most or all of the contact, as that may be only 11 Å thick", "the search is short and can miss the lowest arrangement, and the barriers have no image lowering or band bending", "the k-mesh is shifted to leave out the zone's centre, so states at a band's very edge aren't sampled; a negative barrier means that the Fermi level lies in the band, and its size is rough", "VASP supplied the band edges' small steps from the k-mesh to the true extrema, and the spin–orbit shift"], "caution": "Some of these results are doubtful; see the notes after them.", "electron_barrier_eV": 0.34, "hole_barrier_eV": 0.78, "hse06_band_gap_eV": 1.12, "interface_energy_J_per_m2": -0.27, "interface_energy_with_no_reservoir_J_per_m2": -0.08, "values_are": "means over the cells", "cells_without_a_result": 0, "barrier_standard_error_eV": 0.07, "barrier_standard_error_is": "from the 0.14 eV by which such a contact's cells usually scatter", "chemical_potentials_against_the_elements_eV": {"Si": 0.0, "Zr": -0.46, "Ni": -0.46}, "cells": [{"contact_face": "(110)", "contact_strains_percent": [3.2, -4.7], "area_angstrom2": 62.8, "formula": "Ni25Si77Zr26", "electron_barrier_eV": 0.32, "hole_barrier_eV": 0.8, "interface_energy_J_per_m2": -0.42, "rough_electron_barriers_at_the_semiconductors_upper_and_lower_faces_from_the_field_in_its_middle_eV": [0.47, 0.17], "depth_of_the_deepest_atom_whose_bonding_differs_from_the_bulks_angstrom": 4.0, "k_mesh": [4, 4, 1], "largest_force_eV_per_angstrom": 0.082, "relaxation_settled": true, "thickest_mixed_layer_angstrom": 1.9, "contact_atoms": 51, "contact_atoms_over_3.6_angstrom_from_the_semiconductors": 28, "structure_from_the_learned_potential": {"lattice_angstrom": [[3.846, 5.44, 0.0], [-7.693, 5.44, 0.0], [1.468, -0.041, 36.844]], "species": ["Ni", "Ni", "Ni", "Ni", "Ni", "Ni", "Zr", "Zr", "Zr", "Zr", "Zr", "Zr", "Si", "Ni", "Ni", "Si", "Si", "Ni", "Si", "Si", "Si", "Zr", "Si", "Si", "Si", "Si", "Si", "Si", "Si", "Si", "Si", "Si", "Si", "Si", "Si", "Si", "Si", "Si", "Si", "Si", "Si", "Si", "Si", "Si", "Si", "Si", "Si", "Si", "Si", "Si", "Si", "Si", "Si", "Si", "Si", "Si", "Si", "Si", "Si", "Si", "Si", "Si", "Si", "Si", "Si", "Si", "Si", "Si", "Si", "Si", "Si", "Si", "Si", "Si", "Si", "Si", "Si", "Si", "Si", "Si", "Si", "Si", "Si", "Si", "Si", "Si", "Si", "Ni", "Zr", "Si", "Si", "Si", "Si", "Si", "Ni", "Ni", "Si", "Ni", "Zr", "Zr", "Zr", "Zr", "Zr", "Zr", "Ni", "Ni", "Ni", "Ni", "Ni", "Ni", "Zr", "Zr", "Zr", "Zr", "Zr", "Zr", "Ni", "Ni", "Ni", "Ni", "Ni", "Ni", "Zr", "Zr", "Zr", "Zr", "Zr", "Zr"], "cartesian_positions_angstrom": [[-4.819, 4.12, -15.675], [1.586, 2.342, -15.616], [0.321, 5.926, -15.577], [-6.966, 5.443, -15.16], [-1.823, 7.197, -15.147], [-0.57, 3.588, -15.113], [-4.344, 6.323, -14.277], [-3.112, 2.693, -14.18], [1.988, 4.501, -14.124], [-2.468, 9.082, -13.364], [0.062, 1.815, -13.294], [-1.169, 5.355, -13.221], [-5.615, 5.868, -11.969], [1.299, 6.295, -11.921], [-3.691, 4.549, -11.824], [-0.591, 7.748, -11.798], [-3.056, 6.875, -11.798], [-5.05, 8.069, -11.694], [3.307, 4.897, -11.699], [0.752, 3.984, -11.604], [-1.876, 3.066, -11.601], [-2.229, 9.234, -10.212], [0.173, 5.406, -9.753], [-5.583, 6.926, -9.674], [-1.934, 1.604, -9.648], [-1.847, 6.612, -9.608], [-3.804, 5.307, -9.611], [-0.007, 0.33, -9.472], [0.05, 4.113, -7.74], [-3.842, 9.566, -7.698], [-1.936, 8.093, -7.662], [1.95, 2.753, -7.693], [-3.879, 4.028, -7.654], [-1.914, 2.795, -7.65], [-1.94, 6.748, -5.744], [-5.759, 6.825, -5.776], [-1.907, 1.368, -5.776], [-3.884, 5.431, -5.766], [0.027, 0.02, -5.756], [0.022, 5.438, -5.791], [-3.846, 4.08, -3.846], [-3.846, 9.519, -3.846], [0.0, 4.08, -3.846], [-1.923, 8.159, -3.846], [1.923, 2.72, -3.846], [-1.923, 2.72, -3.846], [-1.923, 6.8, -1.923], [-5.77, 6.8, -1.923], [-1.923, 1.36, -1.923], [-3.846, 5.44, -1.923], [0.0, 0.0, -1.923], [0.0, 5.44, -1.923], [-3.846, 4.08, 0.0], [-3.846, 9.519, 0.0], [0.0, 4.08, 0.0], [-1.923, 8.159, 0.0], [1.923, 2.72, 0.0], [-1.923, 2.72, 0.0], [-1.923, 6.8, 1.923], [-5.77, 6.8, 1.923], [-1.923, 1.36, 1.923], [-3.846, 5.44, 1.923], [0.0, 0.0, 1.923], [0.0, 5.44, 1.923], [-3.846, 4.08, 3.846], [-3.846, 9.519, 3.846], [0.0, 4.08, 3.846], [-1.923, 8.159, 3.846], [1.923, 2.72, 3.846], [-1.923, 2.72, 3.846], [-1.965, 6.839, 5.856], [-5.792, 6.77, 5.743], [-1.87, 1.366, 5.763], [-3.863, 5.416, 5.785], [0.008, -0.053, 5.796], [-0.003, 5.547, 5.681], [0.023, 4.178, 7.543], [-1.901, 2.834, 7.602], [-3.916, 4.0, 7.673], [-3.803, 9.414, 7.7], [-5.774, 8.148, 7.646], [-1.937, 7.954, 7.996], [-0.201, 5.763, 9.354], [-5.813, 6.518, 9.419], [-2.001, 1.498, 9.518], [-3.786, 5.377, 9.552], [3.636, 5.322, 9.616], [-2.042, 6.789, 9.99], [0.211, 3.086, 10.028], [-4.149, 3.758, 11.359], [-1.567, 4.805, 11.392], [-2.925, 8.316, 11.456], [0.983, 5.542, 11.573], [-5.451, 7.498, 11.608], [-4.736, 9.743, 11.64], [-2.184, 2.458, 11.64], [-0.318, 1.093, 11.849], [-3.565, 6.042, 11.869], [-0.96, 7.027, 13.015], [-6.022, 5.077, 13.122], [0.31, 3.399, 13.168], [-2.849, 4.248, 13.937], [-4.131, 7.884, 14.011], [2.188, 6.08, 14.1], [0.962, 1.511, 14.931], [-1.569, 8.795, 14.944], [-0.31, 5.194, 14.995], [-2.452, 6.449, 15.414], [-3.722, 10.059, 15.454], [-1.173, 2.838, 15.48], [-5.003, 5.546, 16.291], [1.412, 3.691, 16.303], [0.108, 7.392, 16.298], [-1.821, 4.648, 17.196], [-3.084, 8.252, 17.197], [-0.526, 0.996, 17.196], [-4.378, 3.729, 18.085], [-5.656, 7.352, 18.087], [0.74, 5.532, 18.032], [-1.416, 6.812, 18.613], [-6.55, 5.003, 18.589], [-0.14, 3.178, 18.588], [-3.993, 5.916, 19.461], [2.412, 4.102, 19.481], [-2.704, 2.245, 19.469], [-0.781, 4.97, 20.361], [-2.088, 8.64, 20.361], [0.476, 1.358, 20.374]]}, "structure_relaxed_in_r2scan": {"lattice_angstrom": [[3.846, 5.44, 0.0], [-7.693, 5.44, 0.0], [1.396, -0.098, 36.85]], "species": ["Ni", "Ni", "Ni", "Ni", "Ni", "Ni", "Zr", "Zr", "Zr", "Zr", "Zr", "Zr", "Si", "Ni", "Ni", "Si", "Si", "Ni", "Si", "Si", "Si", "Zr", "Si", "Si", "Si", "Si", "Si", "Si", "Si", "Si", "Si", "Si", "Si", "Si", "Si", "Si", "Si", "Si", "Si", "Si", "Si", "Si", "Si", "Si", "Si", "Si", "Si", "Si", "Si", "Si", "Si", "Si", "Si", "Si", "Si", "Si", "Si", "Si", "Si", "Si", "Si", "Si", "Si", "Si", "Si", "Si", "Si", "Si", "Si", "Si", "Si", "Si", "Si", "Si", "Si", "Si", "Si", "Si", "Si", "Si", "Si", "Si", "Si", "Si", "Si", "Si", "Si", "Ni", "Zr", "Si", "Si", "Si", "Si", "Si", "Ni", "Ni", "Si", "Ni", "Zr", "Zr", "Zr", "Zr", "Zr", "Zr", "Ni", "Ni", "Ni", "Ni", "Ni", "Ni", "Zr", "Zr", "Zr", "Zr", "Zr", "Zr", "Ni", "Ni", "Ni", "Ni", "Ni", "Ni", "Zr", "Zr", "Zr", "Zr", "Zr", "Zr"], "cartesian_positions_angstrom": [[-4.806, 4.148, -15.685], [1.616, 2.367, -15.594], [0.34, 5.96, -15.558], [-6.947, 5.465, -15.16], [-1.819, 7.226, -15.2], [-0.523, 3.621, -15.095], [-4.321, 6.331, -14.291], [-3.116, 2.726, -14.22], [1.997, 4.519, -14.13], [-2.489, 9.039, -13.393], [0.044, 1.817, -13.277], [-1.203, 5.404, -13.265], [-5.602, 5.838, -11.979], [1.272, 6.297, -11.921], [-3.634, 4.597, -11.796], [-0.573, 7.818, -11.821], [-3.089, 6.93, -11.758], [-5.119, 8.066, -11.691], [3.343, 4.856, -11.707], [0.705, 4.004, -11.61], [-1.864, 3.095, -11.64], [-2.169, 9.269, -10.161], [0.174, 5.41, -9.733], [-5.598, 6.885, -9.675], [-1.935, 1.619, -9.684], [-1.849, 6.604, -9.56], [-3.78, 5.325, -9.567], [-0.042, 0.296, -9.46], [0.043, 4.112, -7.725], [-3.872, 9.541, -7.688], [-1.948, 8.075, -7.623], [1.926, 2.727, -7.694], [-3.902, 4.009, -7.637], [-1.923, 2.788, -7.667], [-1.943, 6.734, -5.728], [-5.765, 6.816, -5.775], [-1.904, 1.37, -5.784], [-3.888, 5.422, -5.764], [0.018, 0.006, -5.761], [0.024, 5.437, -5.785], [-3.846, 4.08, -3.846], [-3.846, 9.519, -3.846], [0.0, 4.08, -3.846], [-1.923, 8.159, -3.846], [1.923, 2.72, -3.846], [-1.923, 2.72, -3.846], [-1.923, 6.8, -1.923], [-5.77, 6.8, -1.923], [-1.923, 1.36, -1.923], [-3.846, 5.44, -1.923], [0.0, 0.0, -1.923], [0.0, 5.44, -1.923], [-3.846, 4.08, 0.0], [-3.846, 9.519, 0.0], [0.0, 4.08, 0.0], [-1.923, 8.159, 0.0], [1.923, 2.72, 0.0], [-1.923, 2.72, 0.0], [-1.923, 6.8, 1.923], [-5.77, 6.8, 1.923], [-1.923, 1.36, 1.923], [-3.846, 5.44, 1.923], [0.0, 0.0, 1.923], [0.0, 5.44, 1.923], [-3.846, 4.08, 3.846], [-3.846, 9.519, 3.846], [0.0, 4.08, 3.846], [-1.923, 8.159, 3.846], [1.923, 2.72, 3.846], [-1.923, 2.72, 3.846], [-1.97, 6.846, 5.858], [-5.783, 6.768, 5.736], [-1.865, 1.37, 5.759], [-3.858, 5.41, 5.791], [0.012, -0.053, 5.796], [-0.004, 5.563, 5.671], [0.047, 4.183, 7.506], [-1.876, 2.847, 7.58], [-3.912, 3.99, 7.691], [-3.779, 9.426, 7.701], [-5.751, 8.165, 7.614], [-1.942, 7.942, 8.004], [-0.144, 5.753, 9.333], [-5.786, 6.546, 9.379], [-2.002, 1.496, 9.482], [-3.794, 5.371, 9.572], [3.647, 5.352, 9.605], [-2.022, 6.727, 9.994], [0.222, 3.069, 10.003], [-4.108, 3.759, 11.44], [-1.559, 4.808, 11.433], [-2.868, 8.305, 11.44], [1.022, 5.51, 11.551], [-5.459, 7.564, 11.611], [-4.639, 9.769, 11.631], [-2.185, 2.471, 11.612], [-0.336, 1.123, 11.881], [-3.616, 6.05, 11.84], [-0.944, 6.996, 13.038], [-5.993, 5.086, 13.112], [0.324, 3.444, 13.188], [-2.842, 4.247, 13.989], [-4.117, 7.885, 14.002], [2.156, 6.075, 14.127], [0.942, 1.495, 14.892], [-1.58, 8.795, 14.951], [-0.305, 5.184, 15.04], [-2.457, 6.448, 15.407], [-3.746, 10.044, 15.43], [-1.181, 2.828, 15.488], [-5.044, 5.556, 16.297], [1.384, 3.644, 16.318], [0.076, 7.385, 16.309], [-1.837, 4.649, 17.205], [-3.087, 8.246, 17.196], [-0.536, 0.962, 17.188], [-4.389, 3.736, 18.093], [-5.667, 7.346, 18.12], [0.714, 5.501, 18.011], [-1.42, 6.811, 18.63], [-6.572, 5.002, 18.597], [-0.17, 3.148, 18.576], [-4.018, 5.92, 19.473], [2.374, 4.104, 19.495], [-2.727, 2.217, 19.454], [-0.798, 4.944, 20.354], [-2.112, 8.638, 20.347], [0.457, 1.354, 20.384]]}}, {"contact_face": "(110)", "contact_strains_percent": [3.2, -4.7], "area_angstrom2": 41.8, "formula": "Ni22Si52Zr20", "electron_barrier_eV": 0.39, "hole_barrier_eV": 0.73, "interface_energy_J_per_m2": -0.33, "depth_of_the_deepest_atom_whose_bonding_differs_from_the_bulks_angstrom": 3.9, "k_mesh": [4, 4, 1], "largest_force_eV_per_angstrom": 0.075, "relaxation_settled": true, "thickest_mixed_layer_angstrom": 2.2, "contact_atoms": 42, "contact_atoms_over_3.6_angstrom_from_the_semiconductors": 21, "structure_from_the_learned_potential": {"lattice_angstrom": [[3.846, 5.44, 0.0], [-3.846, 5.44, 0.0], [0.085, 3.96, 39.693]], "species": ["Ni", "Ni", "Zr", "Zr", "Zr", "Zr", "Ni", "Ni", "Si", "Si", "Ni", "Ni", "Si", "Si", "Si", "Zr", "Zr", "Si", "Si", "Si", "Si", "Si", "Si", "Si", "Si", "Si", "Si", "Si", "Si", "Si", "Si", "Si", "Si", "Si", "Si", "Si", "Si", "Si", "Si", "Si", "Si", "Si", "Si", "Si", "Si", "Si", "Si", "Si", "Si", "Si", "Si", "Si", "Si", "Si", "Si", "Si", "Si", "Si", "Si", "Si", "Si", "Si", "Ni", "Ni", "Si", "Si", "Zr", "Zr", "Ni", "Ni", "Ni", "Ni", "Zr", "Zr", "Zr", "Zr", "Ni", "Ni", "Ni", "Ni", "Zr", "Zr", "Zr", "Zr", "Ni", "Ni", "Ni", "Ni", "Zr", "Zr", "Zr", "Zr", "Ni", "Ni"], "cartesian_positions_angstrom": [[1.936, 3.2, -15.175], [-1.93, 3.219, -15.049], [1.867, 5.963, -14.223], [-1.857, 5.918, -14.158], [-0.127, 8.825, -13.256], [0.148, 3.336, -13.29], [-0.052, 0.674, -12.276], [0.093, 6.059, -12.042], [1.906, 7.585, -11.983], [-1.907, 7.24, -11.734], [1.923, 4.173, -11.368], [-1.877, 4.378, -11.538], [1.843, 6.047, -10.167], [-3.738, 5.025, -10.318], [-0.316, 5.108, -9.964], [-0.076, 2.443, -9.885], [-0.03, 7.889, -9.742], [-2.121, 6.183, -8.825], [1.984, 8.086, -7.704], [0.393, 9.809, -7.807], [0.024, 4.108, -7.72], [2.003, 2.794, -7.656], [-1.926, 6.823, -5.769], [1.924, 6.794, -5.766], [-3.846, 5.457, -5.763], [-0.007, 5.454, -5.785], [0.0, 9.519, -3.846], [0.0, 4.08, -3.846], [1.923, 2.72, -3.846], [-1.923, 2.72, -3.846], [-1.923, 6.8, -1.923], [1.923, 6.8, -1.923], [-3.846, 5.44, -1.923], [0.0, 5.44, -1.923], [0.0, 9.519, 0.0], [0.0, 4.08, 0.0], [-1.923, 8.159, 0.0], [-1.923, 2.72, 0.0], [-1.923, 6.8, 1.923], [1.923, 6.8, 1.923], [-3.846, 5.44, 1.923], [0.0, 5.44, 1.923], [0.0, 9.519, 3.846], [0.0, 4.08, 3.846], [-1.923, 8.159, 3.846], [-1.923, 2.72, 3.846], [-1.929, 6.802, 5.784], [1.922, 6.791, 5.75], [-3.85, 5.44, 5.758], [-0.005, 5.437, 5.795], [-0.006, 9.469, 7.639], [-1.91, 2.734, 7.643], [1.898, 2.702, 7.73], [-0.001, 4.09, 7.748], [1.908, 6.774, 9.496], [-0.035, 10.836, 9.531], [-1.96, 6.782, 9.678], [-0.002, 5.457, 9.688], [0.059, 9.425, 11.458], [2.146, 7.701, 11.615], [1.869, 2.683, 11.638], [0.329, 4.557, 11.86], [0.242, 0.754, 11.817], [-1.848, 4.265, 12.614], [2.055, 5.819, 13.244], [-1.844, 6.358, 13.334], [0.2, 8.049, 13.768], [-0.042, 2.63, 13.834], [0.013, 5.318, 14.118], [-3.674, 5.337, 14.285], [2.009, 3.96, 14.965], [-1.84, 3.952, 15.193], [1.964, 6.55, 15.995], [-1.793, 6.598, 16.044], [0.026, 9.338, 16.83], [0.145, 3.886, 16.856], [0.079, 1.191, 17.767], [0.092, 6.633, 17.825], [-1.84, 4.972, 18.242], [2.012, 5.012, 18.318], [2.019, 7.712, 19.164], [-1.843, 7.703, 19.187], [0.076, 4.988, 20.048], [0.1, 10.417, 20.042], [0.091, 2.249, 20.922], [0.084, 7.696, 20.936], [-1.837, 6.072, 21.448], [2.012, 6.074, 21.462], [-1.818, 3.341, 22.317], [1.994, 3.352, 22.343], [0.065, 6.056, 23.227], [0.112, 0.63, 23.21], [0.096, 3.357, 24.1], [0.082, 8.755, 24.035]]}, "structure_relaxed_in_r2scan": {"lattice_angstrom": [[3.846, 5.44, 0.0], [-3.846, 5.44, 0.0], [0.074, 4.005, 39.64]], "species": ["Ni", "Ni", "Zr", "Zr", "Zr", "Zr", "Ni", "Ni", "Si", "Si", "Ni", "Ni", "Si", "Si", "Si", "Zr", "Zr", "Si", "Si", "Si", "Si", "Si", "Si", "Si", "Si", "Si", "Si", "Si", "Si", "Si", "Si", "Si", "Si", "Si", "Si", "Si", "Si", "Si", "Si", "Si", "Si", "Si", "Si", "Si", "Si", "Si", "Si", "Si", "Si", "Si", "Si", "Si", "Si", "Si", "Si", "Si", "Si", "Si", "Si", "Si", "Si", "Si", "Ni", "Ni", "Si", "Si", "Zr", "Zr", "Ni", "Ni", "Ni", "Ni", "Zr", "Zr", "Zr", "Zr", "Ni", "Ni", "Ni", "Ni", "Zr", "Zr", "Zr", "Zr", "Ni", "Ni", "Ni", "Ni", "Zr", "Zr", "Zr", "Zr", "Ni", "Ni"], "cartesian_positions_angstrom": [[1.945, 3.237, -15.147], [-1.926, 3.218, -15.053], [1.862, 5.966, -14.219], [-1.859, 5.91, -14.175], [-0.109, 8.796, -13.243], [0.136, 3.324, -13.287], [-0.046, 0.64, -12.281], [0.11, 6.044, -12.042], [1.937, 7.58, -11.959], [-1.899, 7.234, -11.76], [1.934, 4.198, -11.359], [-1.876, 4.409, -11.505], [1.84, 6.045, -10.125], [-3.724, 5.05, -10.282], [-0.317, 5.116, -9.954], [-0.059, 2.443, -9.865], [-0.036, 7.918, -9.749], [-2.096, 6.22, -8.756], [1.978, 8.078, -7.693], [0.374, 9.789, -7.811], [-0.028, 4.13, -7.701], [1.992, 2.852, -7.629], [-1.938, 6.831, -5.775], [1.922, 6.788, -5.76], [-3.848, 5.45, -5.762], [-0.015, 5.468, -5.771], [0.0, 9.519, -3.846], [0.0, 4.08, -3.846], [1.923, 2.72, -3.846], [-1.923, 2.72, -3.846], [-1.923, 6.8, -1.923], [1.923, 6.8, -1.923], [-3.846, 5.44, -1.923], [0.0, 5.44, -1.923], [0.0, 9.519, 0.0], [0.0, 4.08, 0.0], [-1.923, 8.159, 0.0], [-1.923, 2.72, 0.0], [-1.923, 6.8, 1.923], [1.923, 6.8, 1.923], [-3.846, 5.44, 1.923], [0.0, 5.44, 1.923], [0.0, 9.519, 3.846], [0.0, 4.08, 3.846], [-1.923, 8.159, 3.846], [-1.923, 2.72, 3.846], [-1.929, 6.804, 5.782], [1.923, 6.796, 5.756], [-3.85, 5.437, 5.764], [-0.002, 5.437, 5.797], [-0.002, 9.477, 7.654], [-1.908, 2.741, 7.641], [1.902, 2.703, 7.718], [0.002, 4.093, 7.746], [1.9, 6.785, 9.5], [-0.04, 10.865, 9.526], [-1.963, 6.803, 9.665], [-0.011, 5.462, 9.694], [0.058, 9.448, 11.473], [2.151, 7.704, 11.623], [1.873, 2.703, 11.625], [0.366, 4.579, 11.883], [0.256, 0.783, 11.78], [-1.827, 4.285, 12.611], [2.051, 5.834, 13.257], [-1.848, 6.389, 13.322], [0.218, 8.036, 13.757], [-0.052, 2.656, 13.82], [-0.017, 5.303, 14.156], [-3.649, 5.249, 14.207], [2.007, 3.936, 14.952], [-1.843, 3.849, 15.23], [1.986, 6.543, 15.982], [-1.838, 6.564, 16.017], [0.014, 9.334, 16.842], [0.152, 3.878, 16.886], [0.086, 1.151, 17.766], [0.08, 6.576, 17.756], [-1.84, 4.943, 18.243], [2.012, 4.999, 18.322], [1.987, 7.69, 19.14], [-1.815, 7.668, 19.173], [0.075, 4.968, 20.038], [0.098, 10.405, 20.042], [0.087, 2.256, 20.875], [0.088, 7.713, 20.945], [-1.833, 6.088, 21.431], [2.007, 6.096, 21.422], [-1.805, 3.375, 22.295], [1.977, 3.354, 22.313], [0.085, 6.092, 23.195], [0.083, 0.664, 23.168], [0.093, 3.408, 24.1], [0.079, 8.805, 23.998]]}}, {"contact_face": "(021)", "contact_strains_percent": [1.1, -1.7], "area_angstrom2": 104.6, "formula": "Ni49Si140Zr44", "electron_barrier_eV": 0.37, "hole_barrier_eV": 0.75, "interface_energy_J_per_m2": -0.11, "depth_of_the_deepest_atom_whose_bonding_differs_from_the_bulks_angstrom": 3.8, "k_mesh": [4, 2, 1], "largest_force_eV_per_angstrom": 0.079, "relaxation_settled": true, "thickest_mixed_layer_angstrom": 2.4, "contact_atoms": 93, "contact_atoms_over_3.6_angstrom_from_the_semiconductors": 50, "structure_from_the_learned_potential": {"lattice_angstrom": [[3.846, 5.44, 0.0], [-11.539, 10.879, 0.0], [0.657, 0.921, 39.67]], "species": ["Ni", "Ni", "Ni", "Ni", "Ni", "Zr", "Zr", "Zr", "Zr", "Zr", "Zr", "Zr", "Zr", "Zr", "Zr", "Ni", "Ni", "Ni", "Ni", "Ni", "Si", "Si", "Ni", "Ni", "Si", "Ni", "Ni", "Si", "Si", "Ni", "Si", "Si", "Si", "Si", "Si", "Zr", "Zr", "Si", "Si", "Si", "Si", "Si", "Si", "Si", "Si", "Si", "Si", "Si", "Si", "Si", "Si", "Si", "Si", "Si", "Si", "Si", "Si", "Si", "Si", "Si", "Si", "Si", "Si", "Si", "Si", "Si", "Si", "Si", "Si", "Si", "Si", "Si", "Si", "Si", "Si", "Si", "Si", "Si", "Si", "Si", "Si", "Si", "Si", "Si", "Si", "Si", "Si", "Si", "Si", "Si", "Si", "Si", "Si", "Si", "Si", "Si", "Si", "Si", "Si", "Si", "Si", "Si", "Si", "Si", "Si", "Si", "Si", "Si", "Si", "Si", "Si", "Si", "Si", "Si", "Si", "Si", "Si", "Si", "Si", "Si", "Si", "Si", "Si", "Si", "Si", "Si", "Si", "Si", "Si", "Si", "Si", "Si", "Si", "Si", "Si", "Si", "Si", "Si", "Si", "Si", "Si", "Si", "Si", "Si", "Si", "Si", "Si", "Si", "Si", "Si", "Si", "Si", "Si", "Si", "Si", "Si", "Si", "Zr", "Zr", "Si", "Si", "Si", "Si", "Si", "Si", "Ni", "Ni", "Ni", "Ni", "Si", "Si", "Si", "Si", "Ni", "Ni", "Ni", "Ni", "Ni", "Zr", "Zr", "Zr", "Zr", "Zr", "Zr", "Zr", "Zr", "Zr", "Zr", "Ni", "Ni", "Ni", "Ni", "Ni", "Ni", "Ni", "Ni", "Ni", "Ni", "Zr", "Zr", "Zr", "Zr", "Zr", "Zr", "Zr", "Zr", "Zr", "Zr", "Ni", "Ni", "Ni", "Ni", "Ni", "Ni", "Ni", "Ni", "Ni", "Ni", "Zr", "Zr", "Zr", "Zr", "Zr", "Zr", "Zr", "Zr", "Zr", "Zr", "Ni", "Ni", "Ni", "Ni", "Ni"], "cartesian_positions_angstrom": [[-1.492, 6.135, -15.46], [1.251, 5.105, -15.436], [-7.053, 14.794, -15.442], [-4.818, 7.294, -15.35], [-7.821, 8.304, -15.343], [-3.731, 5.253, -14.277], [-9.237, 13.844, -14.244], [-6.14, 12.616, -14.238], [-0.761, 3.888, -14.186], [-3.042, 11.57, -14.127], [-8.767, 10.549, -14.288], [-2.495, 8.307, -14.151], [-0.446, 0.626, -14.093], [0.561, 7.408, -14.042], [-5.69, 9.405, -13.958], [-1.262, 6.074, -12.902], [1.153, 5.145, -12.819], [-6.833, 14.777, -12.813], [-4.702, 7.451, -12.698], [-8.103, 8.548, -12.567], [-10.249, 11.447, -12.118], [-7.139, 10.78, -12.106], [-1.378, 10.452, -11.913], [-4.822, 11.377, -11.943], [-3.586, 9.448, -11.939], [0.832, 2.728, -11.854], [-2.867, 4.087, -11.816], [-1.505, 2.138, -11.82], [-3.067, 6.415, -11.779], [-8.391, 12.697, -11.8], [-0.935, 8.188, -11.665], [-6.63, 7.111, -11.619], [2.785, 4.16, -11.621], [-6.186, 13.127, -11.51], [-0.565, 4.476, -11.406], [-5.936, 9.302, -10.171], [-9.134, 9.789, -10.2], [-9.934, 12.574, -9.869], [-3.663, 5.174, -9.805], [-3.684, 10.745, -9.755], [-7.584, 11.754, -9.757], [3.677, 5.27, -9.625], [-1.812, 6.992, -9.656], [1.938, 6.807, -9.603], [-5.576, 6.556, -9.536], [-0.028, 5.534, -9.439], [-5.38, 12.373, -9.438], [-7.623, 9.578, -7.747], [1.874, 2.741, -7.738], [-3.925, 9.467, -7.722], [-5.804, 8.042, -7.649], [-1.885, 2.714, -7.682], [-3.8, 4.053, -7.714], [-1.951, 8.221, -7.698], [-7.69, 14.908, -7.668], [-0.015, 4.12, -7.603], [-5.679, 13.69, -7.55], [-5.755, 12.237, -5.727], [-1.926, 6.828, -5.783], [-5.778, 6.731, -5.728], [-9.613, 12.238, -5.812], [1.935, 6.797, -5.764], [-7.668, 10.902, -5.793], [-3.821, 5.431, -5.793], [-3.879, 10.85, -5.795], [-11.533, 10.874, -5.769], [-0.004, 5.474, -5.719], [-7.693, 9.519, -3.846], [-3.846, 4.08, -3.846], [-3.846, 9.519, -3.846], [-7.693, 14.959, -3.846], [0.0, 4.08, -3.846], [-5.77, 13.599, -3.846], [-1.923, 8.159, -3.846], [-5.77, 8.159, -3.846], [-9.616, 13.599, -3.846], [-1.923, 2.72, -3.846], [-5.77, 12.239, -1.923], [-1.923, 6.8, -1.923], [-5.77, 6.8, -1.923], [-9.616, 12.239, -1.923], [1.923, 6.8, -1.923], [-7.693, 10.879, -1.923], [-3.846, 5.44, -1.923], [-3.846, 10.879, -1.923], [-11.539, 10.879, -1.923], [0.0, 5.44, -1.923], [-7.693, 9.519, 0.0], [-3.846, 4.08, 0.0], [-3.846, 9.519, 0.0], [-7.693, 14.959, 0.0], [0.0, 4.08, 0.0], [-5.77, 13.599, 0.0], [-1.923, 8.159, 0.0], [-5.77, 8.159, 0.0], [-9.616, 13.599, 0.0], [-1.923, 2.72, 0.0], [-5.77, 12.239, 1.923], [-1.923, 6.8, 1.923], [-5.77, 6.8, 1.923], [-9.616, 12.239, 1.923], [1.923, 6.8, 1.923], [-7.693, 10.879, 1.923], [-3.846, 5.44, 1.923], [-3.846, 10.879, 1.923], [-11.539, 10.879, 1.923], [0.0, 5.44, 1.923], [-7.693, 9.519, 3.846], [-3.846, 4.08, 3.846], [-3.846, 9.519, 3.846], [-7.693, 14.959, 3.846], [0.0, 4.08, 3.846], [-5.77, 13.599, 3.846], [-1.923, 8.159, 3.846], [-5.77, 8.159, 3.846], [-9.616, 13.599, 3.846], [-1.923, 2.72, 3.846], [-5.774, 12.252, 5.796], [-1.917, 6.797, 5.764], [-5.773, 6.795, 5.763], [-9.634, 12.198, 5.731], [1.928, 6.805, 5.774], [-7.692, 10.878, 5.767], [-3.846, 5.44, 5.787], [-3.853, 10.886, 5.747], [-11.561, 10.848, 5.801], [0.006, 5.446, 5.777], [1.89, 2.677, 7.626], [-3.847, 9.495, 7.629], [-1.922, 2.785, 7.666], [-1.911, 8.154, 7.68], [-7.694, 9.517, 7.688], [-5.777, 8.154, 7.682], [-7.743, 14.901, 7.737], [0.032, 4.091, 7.714], [-5.776, 13.606, 7.753], [-3.863, 4.113, 7.752], [-9.71, 12.093, 9.447], [-3.848, 10.85, 9.52], [1.952, 6.885, 9.578], [-7.687, 10.909, 9.589], [-1.885, 6.784, 9.589], [-5.798, 6.783, 9.594], [0.057, 5.482, 9.633], [-5.736, 12.226, 9.674], [3.768, 5.345, 9.687], [-3.854, 5.48, 9.701], [1.503, 2.53, 11.313], [-3.808, 9.395, 11.322], [-1.877, 8.128, 11.473], [-2.116, 2.941, 11.469], [-5.787, 8.142, 11.495], [-7.54, 9.67, 11.546], [-0.149, 4.158, 11.632], [-7.851, 14.092, 11.677], [-3.979, 4.294, 11.769], [-5.481, 13.267, 11.811], [2.054, 5.666, 12.079], [-10.122, 10.59, 12.17], [-3.399, 10.39, 13.347], [-9.29, 12.745, 13.446], [-2.177, 7.062, 13.535], [-6.687, 10.8, 13.548], [-1.358, 2.433, 13.682], [-6.262, 7.42, 13.714], [-7.051, 13.151, 13.717], [-4.688, 12.231, 13.788], [0.879, 3.634, 13.83], [-2.67, 4.794, 13.851], [-0.371, 5.5, 13.894], [-4.883, 5.327, 13.982], [-9.043, 8.947, 14.106], [-8.326, 15.081, 14.022], [0.281, 7.769, 14.391], [0.284, 1.062, 14.474], [-8.608, 11.096, 14.738], [-5.059, 9.836, 14.779], [-2.273, 8.92, 14.827], [1.744, 5.758, 15.726], [-4.334, 7.569, 15.802], [-7.268, 8.898, 16.034], [-10.55, 9.917, 16.194], [-0.826, 3.509, 16.076], [-1.387, 6.633, 16.227], [-3.091, 11.066, 16.13], [-9.319, 13.301, 16.16], [-6.198, 12.023, 16.174], [-3.995, 4.286, 16.371], [0.038, 1.291, 17.231], [0.981, 7.711, 17.324], [-5.099, 9.868, 17.338], [-8.387, 11.091, 17.341], [-2.404, 8.853, 17.414], [0.149, 5.342, 17.884], [-8.641, 15.281, 17.924], [-3.294, 6.468, 17.988], [-6.063, 7.522, 17.95], [-5.297, 14.051, 17.938], [-2.119, 4.387, 19.098], [0.908, 3.199, 19.104], [-5.296, 5.363, 19.223], [-4.436, 11.929, 19.11], [-7.527, 13.083, 19.086], [2.147, 6.48, 19.267], [-10.182, 10.79, 19.309], [-0.951, 7.535, 19.306], [-4.056, 8.584, 19.389], [-7.065, 9.739, 19.258], [0.033, 5.366, 20.486], [-8.508, 15.155, 20.522], [-3.102, 6.46, 20.584], [-6.212, 7.542, 20.568], [-5.365, 14.069, 20.522], [-0.874, 2.976, 21.027], [-9.389, 12.742, 21.04], [-3.962, 4.057, 21.064], [-3.258, 10.588, 21.128], [-6.257, 11.654, 21.031], [0.827, 7.376, 22.232], [-0.001, 0.754, 22.3], [-2.268, 8.426, 22.348], [-5.369, 9.474, 22.339], [-8.439, 10.583, 22.24], [1.224, 4.021, 22.455], [-7.242, 13.742, 22.464], [-1.784, 5.137, 22.447], [-4.932, 6.167, 22.535], [-4.143, 12.724, 22.496], [-0.906, 2.914, 23.602], [-9.488, 12.765, 23.629], [-3.871, 4.083, 23.662], [-3.277, 10.578, 23.716], [-6.21, 11.57, 23.611]]}, "structure_relaxed_in_r2scan": {"lattice_angstrom": [[3.846, 5.44, 0.0], [-11.539, 10.879, 0.0], [0.222, 0.773, 39.852]], "species": ["Ni", "Ni", "Ni", "Ni", "Ni", "Zr", "Zr", "Zr", "Zr", "Zr", "Zr", "Zr", "Zr", "Zr", "Zr", "Ni", "Ni", "Ni", "Ni", "Ni", "Si", "Si", "Ni", "Ni", "Si", "Ni", "Ni", "Si", "Si", "Ni", "Si", "Si", "Si", "Si", "Si", "Zr", "Zr", "Si", "Si", "Si", "Si", "Si", "Si", "Si", "Si", "Si", "Si", "Si", "Si", "Si", "Si", "Si", "Si", "Si", "Si", "Si", "Si", "Si", "Si", "Si", "Si", "Si", "Si", "Si", "Si", "Si", "Si", "Si", "Si", "Si", "Si", "Si", "Si", "Si", "Si", "Si", "Si", "Si", "Si", "Si", "Si", "Si", "Si", "Si", "Si", "Si", "Si", "Si", "Si", "Si", "Si", "Si", "Si", "Si", "Si", "Si", "Si", "Si", "Si", "Si", "Si", "Si", "Si", "Si", "Si", "Si", "Si", "Si", "Si", "Si", "Si", "Si", "Si", "Si", "Si", "Si", "Si", "Si", "Si", "Si", "Si", "Si", "Si", "Si", "Si", "Si", "Si", "Si", "Si", "Si", "Si", "Si", "Si", "Si", "Si", "Si", "Si", "Si", "Si", "Si", "Si", "Si", "Si", "Si", "Si", "Si", "Si", "Si", "Si", "Si", "Si", "Si", "Si", "Si", "Si", "Si", "Si", "Zr", "Zr", "Si", "Si", "Si", "Si", "Si", "Si", "Ni", "Ni", "Ni", "Ni", "Si", "Si", "Si", "Si", "Ni", "Ni", "Ni", "Ni", "Ni", "Zr", "Zr", "Zr", "Zr", "Zr", "Zr", "Zr", "Zr", "Zr", "Zr", "Ni", "Ni", "Ni", "Ni", "Ni", "Ni", "Ni", "Ni", "Ni", "Ni", "Zr", "Zr", "Zr", "Zr", "Zr", "Zr", "Zr", "Zr", "Zr", "Zr", "Ni", "Ni", "Ni", "Ni", "Ni", "Ni", "Ni", "Ni", "Ni", "Ni", "Zr", "Zr", "Zr", "Zr", "Zr", "Zr", "Zr", "Zr", "Zr", "Zr", "Ni", "Ni", "Ni", "Ni", "Ni"], "cartesian_positions_angstrom": [[-1.321, 6.261, -15.471], [1.435, 5.253, -15.462], [-6.949, 14.971, -15.518], [-4.658, 7.396, -15.451], [-7.589, 8.411, -15.493], [-3.561, 5.319, -14.392], [-9.118, 14.003, -14.351], [-5.942, 12.829, -14.422], [-0.599, 3.982, -14.176], [-2.856, 11.664, -14.238], [-8.583, 10.67, -14.506], [-2.344, 8.385, -14.181], [-0.22, 0.766, -14.021], [0.738, 7.516, -14.078], [-5.516, 9.508, -14.094], [-1.069, 6.174, -12.882], [1.314, 5.248, -12.825], [-6.612, 14.956, -12.876], [-4.551, 7.568, -12.796], [-7.926, 8.752, -12.681], [-9.764, 11.474, -12.094], [-6.929, 10.959, -12.356], [-1.228, 10.522, -11.943], [-4.636, 11.491, -12.266], [-3.468, 9.581, -11.954], [1.028, 2.719, -11.874], [-2.711, 4.159, -11.864], [-1.342, 2.246, -11.81], [-2.967, 6.458, -11.914], [-8.042, 12.943, -12.195], [-0.779, 8.256, -11.708], [-6.499, 7.269, -11.74], [2.986, 4.284, -11.708], [-5.868, 13.22, -11.652], [-0.376, 4.518, -11.413], [-6.029, 9.519, -10.193], [-9.443, 9.687, -9.942], [-9.966, 12.518, -9.86], [-3.624, 5.272, -9.846], [-3.671, 10.727, -9.707], [-7.706, 11.701, -10.194], [3.573, 5.345, -9.554], [-1.779, 7.077, -9.714], [1.925, 6.931, -9.624], [-5.62, 6.616, -9.607], [-0.005, 5.594, -9.433], [-5.519, 12.261, -9.475], [-7.642, 9.511, -7.766], [1.874, 2.716, -7.735], [-3.907, 9.461, -7.691], [-5.791, 8.036, -7.661], [-1.887, 2.781, -7.673], [-3.808, 4.118, -7.733], [-1.927, 8.23, -7.694], [-7.701, 14.892, -7.653], [0.018, 4.154, -7.604], [-5.695, 13.565, -7.552], [-5.789, 12.193, -5.694], [-1.912, 6.832, -5.779], [-5.772, 6.733, -5.731], [-9.611, 12.231, -5.802], [1.947, 6.817, -5.776], [-7.697, 10.847, -5.817], [-3.816, 5.444, -5.788], [-3.876, 10.85, -5.786], [-11.53, 10.871, -5.771], [0.011, 5.486, -5.714], [-7.693, 9.519, -3.846], [-3.846, 4.08, -3.846], [-3.846, 9.519, -3.846], [-7.693, 14.959, -3.846], [0.0, 4.08, -3.846], [-5.77, 13.599, -3.846], [-1.923, 8.159, -3.846], [-5.77, 8.159, -3.846], [-9.616, 13.599, -3.846], [-1.923, 2.72, -3.846], [-5.77, 12.239, -1.923], [-1.923, 6.8, -1.923], [-5.77, 6.8, -1.923], [-9.616, 12.239, -1.923], [1.923, 6.8, -1.923], [-7.693, 10.879, -1.923], [-3.846, 5.44, -1.923], [-3.846, 10.879, -1.923], [-11.539, 10.879, -1.923], [0.0, 5.44, -1.923], [-7.693, 9.519, 0.0], [-3.846, 4.08, 0.0], [-3.846, 9.519, 0.0], [-7.693, 14.959, 0.0], [0.0, 4.08, 0.0], [-5.77, 13.599, 0.0], [-1.923, 8.159, 0.0], [-5.77, 8.159, 0.0], [-9.616, 13.599, 0.0], [-1.923, 2.72, 0.0], [-5.77, 12.239, 1.923], [-1.923, 6.8, 1.923], [-5.77, 6.8, 1.923], [-9.616, 12.239, 1.923], [1.923, 6.8, 1.923], [-7.693, 10.879, 1.923], [-3.846, 5.44, 1.923], [-3.846, 10.879, 1.923], [-11.539, 10.879, 1.923], [0.0, 5.44, 1.923], [-7.693, 9.519, 3.846], [-3.846, 4.08, 3.846], [-3.846, 9.519, 3.846], [-7.693, 14.959, 3.846], [0.0, 4.08, 3.846], [-5.77, 13.599, 3.846], [-1.923, 8.159, 3.846], [-5.77, 8.159, 3.846], [-9.616, 13.599, 3.846], [-1.923, 2.72, 3.846], [-5.777, 12.256, 5.796], [-1.923, 6.8, 5.776], [-5.788, 6.793, 5.773], [-9.62, 12.213, 5.727], [1.93, 6.803, 5.772], [-7.687, 10.873, 5.77], [-3.858, 5.444, 5.792], [-3.865, 10.873, 5.762], [-11.544, 10.862, 5.789], [0.002, 5.446, 5.777], [1.935, 2.736, 7.584], [-3.861, 9.477, 7.651], [-1.936, 2.783, 7.657], [-1.916, 8.151, 7.7], [-7.686, 9.512, 7.691], [-5.787, 8.125, 7.712], [-7.697, 14.958, 7.736], [0.024, 4.094, 7.719], [-5.767, 13.611, 7.744], [-3.864, 4.115, 7.756], [-9.649, 12.2, 9.41], [-3.882, 10.818, 9.549], [1.95, 6.848, 9.54], [-7.651, 10.914, 9.576], [-1.904, 6.793, 9.623], [-5.804, 6.725, 9.62], [0.028, 5.468, 9.644], [-5.725, 12.259, 9.678], [3.822, 5.414, 9.671], [-3.846, 5.438, 9.737], [1.668, 2.66, 11.277], [-3.838, 9.373, 11.375], [-1.862, 8.157, 11.522], [-2.046, 2.834, 11.452], [-5.777, 8.024, 11.572], [-7.448, 9.605, 11.506], [-0.136, 4.116, 11.631], [-7.746, 14.173, 12.134], [-3.882, 4.25, 11.822], [-5.502, 13.338, 11.811], [2.142, 5.445, 12.029], [-9.813, 10.714, 11.88], [-3.634, 10.39, 13.422], [-9.735, 12.704, 13.548], [-2.269, 7.098, 13.583], [-7.0, 10.713, 13.669], [-1.69, 2.279, 13.768], [-6.512, 7.316, 13.756], [-7.525, 12.95, 14.121], [-4.965, 12.27, 13.845], [0.553, 3.613, 14.017], [-2.948, 4.898, 13.951], [-0.592, 5.504, 14.048], [-5.157, 5.275, 14.165], [-9.604, 8.94, 14.069], [-8.677, 14.952, 14.258], [0.042, 7.798, 14.654], [-0.037, 0.969, 14.614], [-8.988, 10.968, 14.782], [-5.304, 9.786, 14.815], [-2.576, 8.888, 14.922], [1.453, 5.696, 15.908], [-4.636, 7.529, 15.916], [-7.622, 8.843, 15.993], [-10.866, 9.864, 16.408], [-1.179, 3.505, 16.131], [-1.666, 6.628, 16.348], [-3.425, 11.038, 16.244], [-9.686, 13.164, 16.302], [-6.46, 11.941, 16.289], [-4.285, 4.275, 16.539], [-0.315, 1.258, 17.395], [0.712, 7.681, 17.476], [-5.425, 9.797, 17.406], [-8.649, 10.984, 17.419], [-2.712, 8.827, 17.525], [-0.157, 5.307, 18.045], [-8.983, 15.198, 18.052], [-3.544, 6.412, 18.096], [-6.435, 7.484, 18.003], [-5.531, 13.919, 17.988], [-2.392, 4.323, 19.234], [0.596, 3.148, 19.247], [-5.557, 5.323, 19.326], [-4.729, 11.823, 19.241], [-7.809, 13.019, 19.166], [1.838, 6.376, 19.447], [-10.457, 10.734, 19.434], [-1.226, 7.503, 19.448], [-4.347, 8.503, 19.47], [-7.365, 9.635, 19.332], [-0.296, 5.359, 20.642], [-8.74, 15.097, 20.635], [-3.338, 6.417, 20.696], [-6.482, 7.486, 20.628], [-5.653, 14.017, 20.6], [-1.178, 2.954, 21.182], [-9.657, 12.696, 21.148], [-4.223, 4.028, 21.201], [-3.491, 10.524, 21.209], [-6.572, 11.615, 21.111], [0.564, 7.37, 22.415], [-0.265, 0.777, 22.42], [-2.519, 8.393, 22.46], [-5.609, 9.477, 22.372], [-8.722, 10.542, 22.311], [0.966, 4.04, 22.535], [-7.526, 13.712, 22.568], [-2.052, 5.09, 22.605], [-5.191, 6.158, 22.608], [-4.388, 12.684, 22.55], [-1.09, 2.882, 23.779], [-9.822, 12.795, 23.755], [-4.174, 4.072, 23.812], [-3.521, 10.526, 23.795], [-6.413, 11.556, 23.681]]}}, {"contact_face": "(021)", "contact_strains_percent": [4.7, -5.0], "area_angstrom2": 41.8, "formula": "Ni22Si52Zr18", "electron_barrier_eV": 0.28, "hole_barrier_eV": 0.84, "interface_energy_J_per_m2": -0.21, "depth_of_the_deepest_atom_whose_bonding_differs_from_the_bulks_angstrom": 3.8, "k_mesh": [4, 4, 1], "largest_force_eV_per_angstrom": 0.069, "relaxation_settled": true, "thickest_mixed_layer_angstrom": 2.1, "contact_atoms": 40, "contact_atoms_over_3.6_angstrom_from_the_semiconductors": 20, "structure_from_the_learned_potential": {"lattice_angstrom": [[3.846, 5.44, 0.0], [-3.846, 5.44, 0.0], [-2.529, -0.705, 38.296]], "species": ["Ni", "Ni", "Zr", "Zr", "Zr", "Zr", "Ni", "Ni", "Si", "Ni", "Si", "Ni", "Si", "Si", "Ni", "Zr", "Si", "Si", "Si", "Si", "Si", "Si", "Si", "Si", "Si", "Si", "Si", "Si", "Si", "Si", "Si", "Si", "Si", "Si", "Si", "Si", "Si", "Si", "Si", "Si", "Si", "Si", "Si", "Si", "Si", "Si", "Si", "Si", "Si", "Si", "Si", "Si", "Si", "Si", "Si", "Si", "Si", "Si", "Si", "Si", "Zr", "Ni", "Si", "Ni", "Si", "Si", "Si", "Ni", "Ni", "Ni", "Zr", "Zr", "Zr", "Zr", "Ni", "Ni", "Ni", "Ni", "Zr", "Zr", "Zr", "Zr", "Ni", "Ni", "Ni", "Ni", "Zr", "Zr", "Zr", "Zr", "Ni", "Ni"], "cartesian_positions_angstrom": [[-3.618, 6.04, -15.742], [-1.705, 8.722, -15.719], [-0.12, 3.022, -14.529], [1.789, 5.776, -14.566], [-1.304, 6.18, -14.549], [0.526, 9.01, -14.296], [0.316, 0.842, -13.164], [-1.666, 8.397, -13.122], [0.273, 6.918, -12.426], [0.154, 4.637, -12.092], [2.508, 4.939, -12.14], [-1.503, 2.471, -11.986], [-2.115, 4.725, -12.043], [0.813, 2.527, -11.513], [0.067, 0.537, -10.799], [-0.092, 8.634, -10.328], [0.04, 5.44, -9.922], [1.943, 6.882, -9.885], [-1.956, 6.756, -9.624], [-0.103, 0.437, -8.64], [0.009, 4.183, -7.846], [-1.81, 2.682, -7.802], [1.862, 2.722, -7.7], [0.028, 9.363, -7.48], [-1.915, 6.798, -5.77], [1.924, 6.815, -5.807], [-3.844, 5.457, -5.716], [0.006, 5.437, -5.823], [0.0, 9.519, -3.846], [0.0, 4.08, -3.846], [1.923, 2.72, -3.846], [-1.923, 2.72, -3.846], [-1.923, 6.8, -1.923], [1.923, 6.8, -1.923], [-3.846, 5.44, -1.923], [0.0, 5.44, -1.923], [0.0, 9.519, 0.0], [0.0, 4.08, 0.0], [-1.923, 8.159, 0.0], [-1.923, 2.72, 0.0], [-1.923, 6.8, 1.923], [1.923, 6.8, 1.923], [-3.846, 5.44, 1.923], [0.0, 5.44, 1.923], [0.0, 9.519, 3.846], [0.0, 4.08, 3.846], [-1.923, 8.159, 3.846], [-1.923, 2.72, 3.846], [-1.944, 6.804, 5.798], [1.936, 6.785, 5.741], [-3.85, 5.428, 5.762], [-0.012, 5.452, 5.788], [-1.901, 2.778, 7.596], [-0.004, 9.51, 7.668], [0.051, 4.127, 7.748], [-1.913, 8.151, 7.752], [1.883, 6.311, 8.89], [-3.792, 5.319, 9.624], [-0.088, 5.458, 9.804], [-1.93, 6.885, 9.781], [-0.479, 2.756, 10.257], [1.876, 5.766, 11.107], [-0.177, 9.404, 11.542], [-0.485, 7.007, 11.878], [0.148, 4.741, 12.134], [-2.705, 7.131, 12.109], [1.647, 7.776, 12.292], [-2.01, 4.738, 12.365], [1.93, 3.64, 12.928], [-0.355, 0.37, 13.018], [-0.417, 3.0, 14.248], [1.306, 5.907, 14.391], [0.251, 9.044, 14.454], [-1.8, 6.348, 14.566], [-0.244, 0.524, 15.649], [1.823, 3.436, 15.648], [1.814, 7.705, 16.293], [-0.277, 4.827, 16.237], [-2.511, 4.619, 17.48], [-0.497, 7.326, 17.408], [1.999, 5.215, 17.641], [0.18, 2.454, 17.558], [1.748, 7.686, 18.872], [-0.295, 4.843, 18.844], [-0.343, 9.149, 19.371], [-2.181, 6.516, 19.356], [-0.631, 0.734, 20.585], [1.211, 3.477, 20.618], [0.05, 6.745, 20.734], [-1.97, 4.067, 20.839], [-0.437, 9.044, 21.975], [-2.187, 6.587, 21.943]]}, "structure_relaxed_in_r2scan": {"lattice_angstrom": [[3.846, 5.44, 0.0], [-3.846, 5.44, 0.0], [-2.489, -0.696, 38.238]], "species": ["Ni", "Ni", "Zr", "Zr", "Zr", "Zr", "Ni", "Ni", "Si", "Ni", "Si", "Ni", "Si", "Si", "Ni", "Zr", "Si", "Si", "Si", "Si", "Si", "Si", "Si", "Si", "Si", "Si", "Si", "Si", "Si", "Si", "Si", "Si", "Si", "Si", "Si", "Si", "Si", "Si", "Si", "Si", "Si", "Si", "Si", "Si", "Si", "Si", "Si", "Si", "Si", "Si", "Si", "Si", "Si", "Si", "Si", "Si", "Si", "Si", "Si", "Si", "Zr", "Ni", "Si", "Ni", "Si", "Si", "Si", "Ni", "Ni", "Ni", "Zr", "Zr", "Zr", "Zr", "Ni", "Ni", "Ni", "Ni", "Zr", "Zr", "Zr", "Zr", "Ni", "Ni", "Ni", "Ni", "Zr", "Zr", "Zr", "Zr", "Ni", "Ni"], "cartesian_positions_angstrom": [[-3.567, 6.061, -15.781], [-1.782, 8.536, -15.757], [-0.157, 2.989, -14.489], [1.82, 5.705, -14.589], [-1.257, 6.063, -14.605], [0.484, 8.965, -14.346], [0.365, 0.769, -13.2], [-1.668, 8.275, -13.142], [0.298, 6.879, -12.463], [0.241, 4.594, -12.104], [2.621, 4.795, -12.223], [-1.496, 2.386, -11.953], [-2.048, 4.607, -12.143], [0.803, 2.44, -11.54], [0.138, 0.424, -10.868], [-0.016, 8.539, -10.34], [0.069, 5.462, -9.97], [2.02, 6.871, -9.819], [-1.957, 6.743, -9.612], [-0.08, 0.294, -8.738], [-0.008, 4.2, -7.857], [-1.852, 2.72, -7.782], [1.843, 2.722, -7.698], [-0.005, 9.351, -7.392], [-1.928, 6.809, -5.775], [1.908, 6.837, -5.813], [-3.864, 5.474, -5.689], [-0.001, 5.44, -5.828], [0.0, 9.519, -3.846], [0.0, 4.08, -3.846], [1.923, 2.72, -3.846], [-1.923, 2.72, -3.846], [-1.923, 6.8, -1.923], [1.923, 6.8, -1.923], [-3.846, 5.44, -1.923], [0.0, 5.44, -1.923], [0.0, 9.519, 0.0], [0.0, 4.08, 0.0], [-1.923, 8.159, 0.0], [-1.923, 2.72, 0.0], [-1.923, 6.8, 1.923], [1.923, 6.8, 1.923], [-3.846, 5.44, 1.923], [0.0, 5.44, 1.923], [0.0, 9.519, 3.846], [0.0, 4.08, 3.846], [-1.923, 8.159, 3.846], [-1.923, 2.72, 3.846], [-1.955, 6.805, 5.811], [1.941, 6.792, 5.75], [-3.855, 5.42, 5.767], [-0.011, 5.462, 5.781], [-1.89, 2.807, 7.571], [-0.024, 9.492, 7.669], [0.053, 4.143, 7.717], [-1.944, 8.135, 7.783], [1.956, 6.339, 8.86], [-3.762, 5.294, 9.616], [-0.005, 5.508, 9.768], [-1.904, 6.824, 9.823], [-0.389, 2.812, 10.168], [1.92, 5.854, 11.089], [-0.196, 9.434, 11.562], [-0.506, 7.052, 11.94], [0.164, 4.806, 12.088], [-2.717, 7.208, 12.117], [1.644, 7.829, 12.212], [-2.003, 4.753, 12.282], [1.929, 3.722, 12.946], [-0.324, 0.397, 13.047], [-0.402, 3.029, 14.182], [1.275, 5.965, 14.396], [0.245, 9.062, 14.44], [-1.822, 6.365, 14.555], [-0.28, 0.538, 15.632], [1.829, 3.486, 15.608], [1.836, 7.8, 16.249], [-0.36, 4.788, 16.173], [-2.58, 4.631, 17.494], [-0.485, 7.307, 17.304], [1.959, 5.258, 17.609], [0.215, 2.476, 17.504], [1.807, 7.727, 18.831], [-0.329, 4.786, 18.8], [-0.398, 9.064, 19.297], [-2.106, 6.558, 19.298], [-0.561, 0.637, 20.459], [1.182, 3.424, 20.574], [0.15, 6.707, 20.646], [-1.941, 4.035, 20.841], [-0.445, 8.952, 21.881], [-2.095, 6.566, 21.88]]}}], "notes_on_the_results": {"notes": ["in all of its cells the two crystals have mixed, so the interface isn't abrupt: the barrier there is that of the mixed layer found, and not of the contact's own crystal and face, and the interface energy includes the heat of that reaction, as far as this thin cell and short search let it go", "the search could add or remove atoms at the chemical potentials given, as if from a reservoir, and the interface energy includes what that gained; had the two crystals been their only source, with pure elements left over, the same cells would give −0.08 J/m², or less if those elements reacted in turn"]}, "run_times": ["structure search with the learned potential PET-MAD, 9 runs (92 to 233 atoms): 432 to 1,207 s each on 16 vCPUs (AMD EPYC).", "r²SCAN relaxation in our DFT code, 4 runs (92 to 233 atoms): 56 to 1,657 s each on 16 vCPUs (AMD EPYC).", "r²SCAN single point in our DFT code (128 atoms): 449 s on 16 vCPUs (AMD EPYC).", "r²SCAN single point in our DFT code, 2 runs (92 to 94 atoms): 58 to 60 s each on 16 vCPUs (AMD EPYC).", "r²SCAN single point in our DFT code (233 atoms): 139 s on 60 vCPUs (AMD EPYC)."]}